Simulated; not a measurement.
{"material": "amorphous C₃₆Si₂₉H₂₆N₉ at 1.934 g/cm³", "family": "covalent amorphous films", "design": {"base": "C", "second": "Si", "second_percent": 29, "third": "N", "third_percent": 9, "fourth": "H", "fourth_percent": 26, "packing": 77}, "nominal_atomic_percent": {"C": 36.0, "H": 26.0, "N": 9.0, "Si": 29.0}, "method": "One cell of this glass, which learned potentials quenched from the melt and DFT then relaxed. One cell's values scatter about the glass's. Springs hindered gas molecules from forming while it was hot, and where there is Si they also hinder any O from bonding to C or H. The density is an input. So fast a quench leaves far more dangling bonds than a real film has, and the composition may really crystallise or unmix. VASP then calculated the cells in r²SCAN+rVV10 at one k-point, without spin. A cell counts as relaxed if no force is over 0.15 eV/Å. A learned potential proposes how the ions follow a strain or a field, and directions in which it slides are pinned. That can leave one cell's modulus a fifth too high. The moduli are Voigt's averages, an upper bound. Neighbours are counted within 0.4 Å of the sum of their covalent radii but not across four-membered rings, and their means are over the atoms other than hydrogen. The mean bond length averages each kind of bond's median, and leaves out bonds to hydrogen. The formation energy is from the elements' crystals and molecules, whose runs had their own cutoff and k-meshes, with no correction. The electrons' responses are plain r²SCAN's. The spectrum is of independent electrons on a finer mesh, with the empty bands raised by HSE06's shift. The index is at 633 nm, from ε∞ in a finite field, with that spectrum's dispersion. A defect's absorption can pull a cell's index below √ε∞.", "check_against_measurements": {"summary": "Against measurements on deposited films, at their measured densities, this method's mean error, and its root-mean-square error in a change, were: Young's modulus 15% high and 31% (9 cases, and 4 with no value); index 31% high and 76% (10 cases, and 7 with no value); dielectric constant κ 4% low and 23% (13 cases, and 1 with no value). Over amorphous materials of all sorts, they were 1% high and 2% for 50 bond lengths, and 1% high and 13% for 53 coordination numbers. The index did no better than predicting no change. No formation energy or thermal conductivity was compared.", "properties": {"Young's modulus": {"bar": "missed, with an error in a change of 31%, against a bar of 22% and 143% for predicting no change", "least_change_taken_as_resolved": "37%"}, "dielectric constant κ": {"bar": "missed, with an error in a change of 23%, against a bar of 15% and 40% for predicting no change", "least_change_taken_as_resolved": "27%"}, "mean bond length": {"bar": "missed, with an error in a change of 2.7% among films, against a bar of 2% and 22% for predicting no change", "least_change_taken_as_resolved": "4%"}, "mean coordination number": {"bar": "missed, with an error in a change of 13% (15% among films), against a bar of 10% and 69% for predicting no change", "least_change_taken_as_resolved": "17%"}}, "failed": {"refractive index": "an error in a change of 76%, against a bar of 3.5% and 18% for predicting no change"}}, "atoms_in_the_cell": {"C": 44, "H": 31, "N": 11, "Si": 35}, "density_g_per_cm3": 1.934, "youngs_modulus_gpa": 107.16, "mean_coordination": 3.744, "mean_bond_length_angstrom": 1.834, "formation_energy_ev_per_atom": 0.028, "pressure_gpa": -3.269, "static_dielectric_constant": 7.259, "refractive_index": 1.962, "bulk_modulus_gpa": 58.835, "shear_modulus_gpa": 44.783, "electronic_dielectric_constant": 4.842, "hse06_gap_between_levels_at_gamma_ev": 0.918, "failures": [], "structure_from_the_learned_potential": {"cubic_cell_side_angstrom": 11.336, "positions_angstrom": {"C": [[5.962, 10.882, 9.108], [7.111, 4.425, 7.801], [6.14, 7.292, 8.104], [6.847, 5.424, 2.402], [7.955, 2.115, 5.836], [4.547, 10.482, 3.055], [1.148, 7.542, 2.645], [9.793, 2.812, 1.752], [8.213, 3.213, 4.83], [10.826, 2.519, 0.634], [2.877, 10.056, 6.159], [3.046, 2.267, 10.632], [4.855, 8.194, 8.28], [3.314, 10.79, 11.091], [1.348, 5.981, 2.843], [3.586, 4.706, 4.417], [3.551, 4.574, 1.205], [5.651, 2.072, 0.812], [7.747, 4.138, 10.988], [7.137, 7.439, 0.505], [2.017, 8.353, 1.611], [0.681, 3.567, 0.596], [4.411, 7.196, 2.694], [8.496, 2.054, 2.006], [0.087, 2.749, 4.528], [6.635, 8.241, 3.728], [3.378, 2.268, 2.481], [4.034, 5.343, 7.646], [5.735, 1.446, 7.517], [6.545, 7.741, 10.482], [3.838, 4.388, 8.731], [5.522, 10.171, 5.76], [1.851, 7.811, 8.543], [2.145, 1.051, 8.173], [6.195, 4.193, 2.923], [6.156, 5.819, 5.315], [1.639, 2.302, 8.139], [3.382, 1.425, 5.319], [0.88, 4.266, 10.509], [4.93, 4.189, 9.727], [3.924, 9.372, 11.217], [1.209, 8.222, 9.838], [6.582, 6.795, 9.498], [5.117, 0.94, 8.977]], "H": [[7.797, 4.155, 5.19], [3.859, 0.132, 0.421], [8.095, 4.838, 7.53], [1.133, 5.321, 10.641], [2.285, 10.85, 0.133], [7.222, 5.848, 5.094], [7.966, 8.127, 0.715], [10.576, 5.874, 1.106], [0.099, 7.74, 2.408], [11.198, 1.502, 0.82], [0.883, 0.429, 3.293], [8.171, 2.101, 8.61], [6.93, 11.124, 9.571], [1.106, 2.646, 7.25], [1.504, 8.326, 7.65], [0.785, 9.227, 9.748], [1.315, 8.013, 3.621], [1.418, 9.257, 1.412], [7.602, 8.07, 4.209], [8.747, 11.03, 7.47], [0.368, 7.58, 10.163], [0.215, 10.73, 6.117], [9.314, 10.677, 1.78], [5.644, 5.772, 0.273], [10.347, 2.445, 10.989], [6.966, 7.871, 7.663], [8.763, 4.14, 10.58], [1.018, 6.437, 6.656], [7.923, 1.432, 10.712], [9.946, 6.114, 4.801], [11.273, 4.254, 9.955]], "N": [[7.588, 10.996, 3.86], [9.784, 0.503, 4.205], [1.558, 6.002, 5.919], [4.027, 7.433, 5.664], [10.491, 5.265, 4.803], [5.824, 1.669, 3.784], [1.186, 3.514, 4.44], [10.192, 3.775, 2.56], [3.393, 6.65, 10.446], [0.563, 0.334, 5.942], [8.089, 10.794, 6.73]], "Si": [[0.139, 4.905, 1.792], [5.205, 2.057, 5.639], [4.84, 3.414, 1.886], [2.508, 2.973, 0.939], [7.19, 2.715, 3.341], [5.253, 7.225, 4.473], [8.802, 0.269, 2.81], [2.212, 0.325, 6.491], [6.244, 7.168, 2.229], [5.872, 5.705, 7.131], [3.936, 10.898, 4.927], [2.864, 2.892, 4.212], [2.257, 3.438, 9.447], [3.82, 8.934, 1.988], [7.27, 2.532, 7.493], [4.23, 8.94, 6.589], [0.062, 0.915, 4.441], [9.888, 3.743, 4.326], [8.375, 0.422, 5.296], [6.703, 4.857, 9.548], [3.247, 5.667, 2.727], [7.495, 5.583, 0.81], [6.208, 9.999, 4.027], [4.282, 5.38, 11.114], [6.396, 11.008, 7.199], [4.775, 1.0, 2.528], [3.248, 5.872, 5.973], [5.381, 4.287, 4.65], [3.274, 0.693, 9.605], [7.449, 2.348, 0.434], [0.871, 5.299, 4.553], [5.325, 9.174, 9.881], [4.898, 2.354, 10.43], [3.445, 7.04, 8.727], [2.578, 8.056, 11.129]]}}, "structure_relaxed_by_dft": {"cubic_cell_side_angstrom": 11.336, "positions_angstrom": {"C": [[5.944, 10.862, 9.137], [7.146, 4.409, 7.806], [6.11, 7.272, 8.093], [6.808, 5.385, 2.275], [7.779, 2.066, 5.789], [4.572, 10.459, 3.029], [1.12, 7.531, 2.71], [9.802, 2.798, 1.767], [8.189, 3.166, 4.806], [10.838, 2.496, 0.66], [2.87, 10.055, 6.116], [3.057, 2.263, 10.622], [4.819, 8.168, 8.264], [3.285, 10.766, 11.093], [1.339, 5.961, 2.856], [3.605, 4.683, 4.412], [3.533, 4.559, 1.194], [5.682, 2.072, 0.778], [7.826, 4.134, 10.957], [7.168, 7.44, 0.493], [1.991, 8.352, 1.693], [0.686, 3.54, 0.602], [4.407, 7.173, 2.697], [8.525, 2.02, 1.98], [0.142, 2.698, 4.428], [6.646, 8.207, 3.684], [3.41, 2.247, 2.457], [4.095, 5.195, 7.555], [5.765, 1.443, 7.561], [6.548, 7.738, 10.474], [3.867, 4.415, 8.702], [5.526, 10.152, 5.752], [1.802, 8.14, 8.643], [2.151, 1.041, 8.176], [6.2, 4.178, 2.88], [6.185, 5.81, 5.278], [1.656, 2.309, 8.129], [3.463, 1.405, 5.308], [0.882, 4.252, 10.518], [4.944, 4.247, 9.782], [3.868, 9.333, 11.239], [1.04, 8.306, 9.953], [6.6, 6.809, 9.481], [5.118, 0.934, 8.997]], "H": [[7.795, 4.129, 5.153], [3.855, 0.113, 0.409], [8.15, 4.813, 7.573], [1.095, 5.319, 10.648], [2.254, 10.852, 0.144], [7.252, 5.843, 5.041], [7.978, 8.161, 0.68], [10.6, 5.896, 1.06], [0.067, 7.718, 2.464], [11.194, 1.477, 0.891], [0.836, 0.324, 3.195], [8.312, 2.122, 8.556], [6.914, 11.08, 9.619], [1.16, 2.657, 7.216], [1.495, 8.71, 7.77], [0.623, 9.321, 10.012], [1.28, 7.978, 3.703], [1.389, 9.257, 1.483], [7.621, 8.045, 4.161], [8.735, 11.044, 7.471], [0.189, 7.624, 10.133], [0.069, 11.079, 6.389], [9.341, 10.628, 1.764], [5.386, 6.123, 0.324], [10.348, 2.393, 11.02], [6.919, 7.879, 7.646], [8.813, 4.087, 10.468], [1.068, 6.458, 6.661], [7.968, 1.408, 10.666], [9.963, 6.002, 5.115], [11.277, 4.197, 9.955]], "N": [[7.584, 10.963, 3.844], [9.771, 0.486, 4.219], [1.571, 5.944, 5.943], [4.039, 7.396, 5.657], [10.501, 5.192, 4.846], [5.861, 1.653, 3.706], [1.216, 3.468, 4.392], [10.152, 3.808, 2.543], [3.199, 6.639, 10.425], [0.623, 0.453, 5.913], [8.086, 10.764, 6.733]], "Si": [[0.142, 4.913, 1.764], [5.409, 2.033, 5.6], [4.86, 3.404, 1.839], [2.523, 2.965, 0.93], [7.206, 2.697, 3.277], [5.256, 7.201, 4.443], [8.81, 0.218, 2.797], [2.276, 0.358, 6.475], [6.243, 7.14, 2.174], [5.908, 5.677, 7.102], [3.968, 10.905, 4.9], [2.946, 2.854, 4.193], [2.277, 3.444, 9.435], [3.811, 8.919, 1.996], [7.3, 2.518, 7.518], [4.217, 8.921, 6.556], [0.075, 0.849, 4.373], [9.877, 3.694, 4.335], [8.33, 0.386, 5.288], [6.728, 4.872, 9.554], [3.245, 5.636, 2.725], [7.711, 5.58, 0.813], [6.202, 9.954, 4.003], [4.222, 5.46, 11.117], [6.386, 10.997, 7.214], [4.804, 0.963, 2.488], [3.268, 5.821, 5.965], [5.418, 4.274, 4.621], [3.274, 0.679, 9.611], [7.483, 2.341, 0.378], [0.87, 5.275, 4.566], [5.285, 9.153, 9.892], [4.911, 2.378, 10.416], [3.291, 7.23, 8.781], [2.449, 8.062, 11.174]]}}, "run_times": ["melt and quenches on learned NEPs in LAMMPS, and an anneal on PET-MAD-S 1.6, 6 runs (120 to 125 atoms): 3,847 to 4,624 s each on 4 vCPUs (Intel Xeon).", "r²SCAN+rVV10 relaxation in VASP, 6 runs (120 to 125 atoms): 338 to 1,102 s each on 16 vCPUs (AMD EPYC, Intel Xeon).", "r²SCAN response to a field in VASP, 2 runs (120 to 121 atoms): 1,361 to 1,588 s each on 16 vCPUs (AMD EPYC).", "r²SCAN response to a field in VASP (again, by damped steps, as the Born charges had missed their sum rule), 2 runs (120 to 121 atoms): 1,762 to 10,618 s each on 16 vCPUs (AMD EPYC, Intel Xeon).", "r²SCAN+rVV10 force constants in VASP, 2 runs (120 to 121 atoms): 735 to 749 s each on 16 vCPUs (AMD EPYC, Intel Xeon).", "r²SCAN+rVV10 elastic constants in VASP, 6 runs (120 to 125 atoms): 908 to 1,532 s each on 16 vCPUs (AMD EPYC, Intel Xeon).", "HSE06 levels in VASP, 4 runs (120 to 125 atoms): 110 to 1,088 s each on 16 vCPUs (AMD EPYC, Intel Xeon).", "r²SCAN optical spectrum in VASP, 4 runs (120 to 125 atoms): 469 to 959 s each on 16 vCPUs (AMD EPYC).", "r²SCAN response to a field in VASP, with no result, 2 runs: 86 to 92 s each on 16 vCPUs (AMD EPYC)."]}